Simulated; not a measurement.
{"step": "CH2NCH* → CHNCH* + H*", "face": "IrAl(110)", "about": "Part of a network of reactions for the thermal atomic layer deposition of IrAl on itself. The slab was cut from the crystal at rev-vdW-DF2's lattice (a = 3.006 Å), and is 6.5 Å thick, with its lowest 50% of atoms held and Al and Ir outermost. In rev-vdW-DF2 it had the lowest surface energy, by only 1 to 3%, of 8 endings of 5 low-index faces that aren't polar, each in its smallest cell, at chemical potentials midway between those of the film's equilibria with its two neighbouring solids. In rev-vdW-DF2's tests of this slab with Cl, CO and an adatom, a finer k-mesh than the energies' moved an energy of adsorption by up to 0.04 eV (2.2%), a wider cell (where the site was the same) by 0.02 eV (1.0%), and more held layers by 0.08 eV (4.1%), where the percentages are of those energies' mean size.", "method": "Plane-wave PAW DFT in our DFT code. rev-vdW-DF2 made the structures and vibrations, from starts that learned potentials proposed, and r²SCAN+rVV10, optB88-vdW and RPBE are single points on those structures. optB88-vdW is close kin to rev-vdW-DF2, so their agreement shows little, and RPBE has no dispersion, so it binds large fragments too weakly. A star marks what is adsorbed. Each fragment is alone in its cell on a clean face, where a film that grows is crowded and rough. Energies are electronic, with no zero-point energy unless they say so. The slab is Al32Ir32, with its lowest 32 atoms held, in a cell of 1.02 nm² by 22.5 Å, with a dipole correction. Its k-mesh is 2×2 shifted for structures and 3×3 for energies, which are extrapolated from a Gaussian smearing of 0.2 eV. Each energy had a search for lower electronic states. rev-vdW-DF2's also tested for a magnet, and the other methods have spin only where it found one. Wavenumbers are with the slab held still, so by the reduced mass the stretch of a bond to one of its atoms is too low, by up to about half where that atom is much the lighter. Reactants and products are each at their lowest found, and apart, from runs that aren't among those timed here. Atoms count as bonded within 1.22 times the sum of their covalent radii plus 0.1 Å, and hollows of different stacking aren't told apart.", "search": "The learned potential PET-MAD began 18 scans and 40 guesses with the bonds half made, and refined the lowest, which it also tried at 24 other places. Another learned potential climbed from 32 copies of the lowest tops. DFT tried 1 of the lowest paths, and a lower one may exist. Moves between sites and conformers are taken to be faster than the step. One calculator jumped between all these structures, which is the likely cause of any warning on its trajectory's energy.", "known_errors": ["Against 15 barriers of small molecules on Ru, Rh, Ir and NiAl, derived from measurements (three are those of functionals that match molecular beams, one of them RPBE), the mean absolute error was 0.41 eV (46% of the mean size) in rev-vdW-DF2, 0.50 (55%) in r²SCAN+rVV10, 0.35 (39%) in optB88-vdW and 0.16 (18%) in RPBE. On average rev-vdW-DF2 put the 7 from the gas 0.56 eV (77%) too low, the 5 splittings on the surface 0.29 eV (31%) too low and the 3 recombinations 0.28 eV (22%) too high. In rev-vdW-DF2, 29 differences between them of over 0.2 eV (0.87 on average) were 58% off, and 86% had the right sign. So rev-vdW-DF2 missed our pass mark (0.2 eV and 25%, with differences under 50% off and 85% right in sign). RPBE met it. Trends between faces are barely tested. No measured case had a halogen, a precursor or a large ligand, or was on Mo or a silicide.", "A random 162 steps were searched again on PET-MAD alone, about three times as hard and from another seed. In rev-vdW-DF2 its top was over 0.1 eV lower (about 14% of a typical barrier) in 24, and that much higher in 11. Only 10 of the lower ones were converged saddles that lead to the products, and those were at most 0.5 eV lower.", "As a test of the program alone, VASP made r²SCAN+rVV10 single points on the same structures for 1099 steps of smaller fragments without spin. Its barriers differed from our DFT code's by a mean 0.004 eV (0.6% of their mean size), and by at most 0.03."], "outcome": "The top is a saddle that was converged on DFT's forces, with a negative curvature along its mode. DFT relaxations from its two sides gave the structures before and after it. Those could stop at 0.05 eV/Å, so either may be a shelf and no true minimum.", "top_above_the_reactants_eV": {"rev-vdW-DF2": 0.54, "r²SCAN+rVV10": 0.38, "optB88-vdW": 0.64, "RPBE": 0.54, "range": "0.26 eV, 50% of their mean size (0.26 eV without RPBE)"}, "reaction_energy_eV": {"rev-vdW-DF2": -0.34, "r²SCAN+rVV10": -0.51, "optB88-vdW": -0.27, "RPBE": -0.34, "range": "0.24 eV, 66% of their mean size (0.24 eV without RPBE)", "signs": "agree"}, "rates": {"about": "By transition-state theory, at kT/h over the highest in free energy of the top and the two sides, with no tunnelling, diffusion or count of equivalent paths. Where two fragments meet, a constant is per site, and is to be multiplied by both coverages. The adsorbate's atoms vibrate harmonically on a rigid slab, with imaginary modes and those under 50 cm⁻¹ raised to that, which understates the entropy of what is loosely bound.", "°C": [200, 300, 400], "forward": {"rev-vdW-DF2_zero_point_change_to_the_top_eV": -0.15, "rev-vdW-DF2_prefactor_over_the_top_at_300_°C_per_s": "9.5e+12", "log10_rate_constant_per_s": {"rev-vdW-DF2": [8.8, 9.6, 10.1], "r²SCAN+rVV10": [10.5, 11.0, 11.3], "optB88-vdW": [7.7, 8.7, 9.4], "RPBE": [8.8, 9.5, 10.1], "range": [2.8, 2.3, 1.9], "range_without_RPBE": [2.8, 2.3, 1.9]}}, "backward": {"rev-vdW-DF2_zero_point_change_to_the_top_eV": -0.01, "rev-vdW-DF2_prefactor_over_the_top_at_300_°C_per_s": "2.8e+12", "log10_rate_constant_per_s": {"rev-vdW-DF2": [3.2, 4.9, 6.0], "r²SCAN+rVV10": [3.1, 4.7, 5.9], "optB88-vdW": [2.9, 4.6, 5.7], "RPBE": [3.1, 4.8, 5.9], "range": [0.3, 0.3, 0.3], "range_without_RPBE": [0.3, 0.3, 0.3]}}}, "in_rev-vdW-DF2": {"apart": {"CH2NCH*": "C to 1 Al and 2 Ir; N to 1 Al", "CHNCH*": "C to 1 Ir (×2)", "H*": "H to 1 Ir"}, "along_the_path": {"before": {"eV_against_the_top_on_the_structures_mesh": -0.48, "parting_C4–H5_Å": 1.1, "bonded": "C to 1 Ir (×2)"}, "top": {"eV_against_the_top_on_the_structures_mesh": 0.0, "parting_C4–H5_Å": 1.48, "bonded": "C to 1 Ir (×2); H to 1 Ir"}, "after": {"eV_against_the_top_on_the_structures_mesh": -0.23, "parting_C4–H5_Å": 2.29, "bonded": "C to 1 Ir; C to 1 Al and 1 Ir; H to 1 Ir"}}, "at_the_top": {"bonds_to_the_slab_Å": {"C1–Ir(s)": [1.98], "C4–Ir(s)": [2.1], "H5–Ir(s)": [1.69]}, "own_bonds_Å": {"C1–H2": 1.1, "C1–N3": 1.34, "N3–C4": 1.32, "C4–H6": 1.1}, "bader_charge_e": -0.37, "bader_charges_e": {"C1": 0.33, "H2": 0.05, "N3": -1.16, "C4": 0.38, "H5": -0.04, "H6": 0.07}, "work_function_eV": {"clean": 5.22, "with_it": 5.09}, "d_band_centre_of_the_bonded_atoms_when_clean_eV": -1.69, "largest_move_of_a_slab_atom_Å": 0.19, "wavenumbers_cm-1": "699i 90 156 207 422 447 536 619 716 805 885 1130 1209 1280 1381 1783 2992 3025", "structure_Å": "C1 0.00 0.00 1.87; H2 0.56 0.67 2.54; N3 -0.88 -0.76 2.53; C4 -1.60 -1.71 1.94; H5 -0.75 -2.80 1.41; H6 -2.32 -2.21 2.59; Ir(s) 0.32 0.08 -0.08; Ir(s) -1.41 -2.30 -0.07"}}, "run_times": ["a search for a fragment's poses with the learned potential PET-MAD (70 atoms): 386 s on 16 vCPUs (Intel Xeon).", "a search for a step's saddles with the learned potential PET-MAD (70 atoms): 175 s on 16 vCPUs (AMD EPYC).", "rev-vdW-DF2 search for a saddle and its ends in our DFT code, with the learned potential PET-MAD choosing the steps (70 atoms): 259 s on 16 vCPUs (AMD EPYC).", "rev-vdW-DF2 relaxation of a slab in our DFT code (64 atoms): 18 s on 16 vCPUs (AMD EPYC).", "rev-vdW-DF2 single point on a slab in our DFT code, with a search for lower electronic states, 3 runs (64 to 70 atoms): 18 to 173 s each on 16 vCPUs (AMD EPYC).", "r²SCAN+rVV10 single point on a slab in our DFT code, with a search for lower electronic states, 2 runs (64 to 70 atoms): 67 to 218 s each on 16 vCPUs (AMD EPYC, Intel Xeon).", "optB88-vdW single point on a slab in our DFT code, with a search for lower electronic states, 2 runs (64 to 70 atoms): 24 to 48 s each on 16 vCPUs (AMD EPYC, Intel Xeon).", "RPBE single point on a slab in our DFT code, with a search for lower electronic states, 2 runs (64 to 70 atoms): 18 to 24 s each on 16 vCPUs (AMD EPYC).", "searches for saddles and their ends with a learned potential, and not DFT (70 atoms): 17 s on one shared H100.", "rev-vdW-DF2 force constants of an adsorbate by finite differences in our DFT code (70 atoms): 311 s on 16 vCPUs (AMD EPYC)."]}